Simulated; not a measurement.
{"formula": "HfPN3", "space_group": "C2/c", "property": "dielectric response", "method": {"name": "r²SCAN perturbation theory, at 0 K", "program": "dft", "known_error": "In our tests against measurements, in r²SCAN, electronic permittivities over 5, in transition metals' compounds, were typically 16% too high (12 crystals), and static ones under 20 in those compounds were 13% off (10, mostly measured at room temperature)."}, "notes": ["The indices and the reflectance, at normal incidence, hold well below the gap and above the vibrations, and the polarisability is by Clausius and Mossotti's relation. A single permittivity is a mean over directions, and the single index and the reflectance follow from the mean electronic permittivity. The principal indices are listed lowest first, and the birefringence is their spread.", "Tensors have x along a and y in the plane of a and b, and a Born tensor is that of the atom at its site's listed position, with a row for each direction of the field. An element's sites are numbered in the structure's order.", "The listed frequencies are harmonic, at Γ and transverse, with each degenerate set given once. Stability away from Γ wasn't calculated.", "The values leave out spin–orbit coupling.", "The remaining notes are on the crystal's structure and ground state.", "The gap in r²SCAN is typically 20 to 30% too narrow, by our tests."], "caution": "Some of these results are doubtful; see the notes after them.", "structure": {"cell": {"a": 9.774, "b": 8.764, "c": 5.234, "beta": 105.22}, "sites": [["Hf", "4e", 0, 0.1021, 0.25], ["Hf", "4e", 0, 0.6748, 0.25], ["P", "8f", 0.2095, 0.4068, 0.2553], ["N", "8f", 0.1202, 0.1048, 0.6546], ["N", "8f", 0.1282, 0.2561, 0.1327], ["N", "8f", 0.1428, 0.4677, 0.5044]], "relaxed_in": "r²SCAN", "starting_structure": "a guess, made by putting other elements into another crystal's structure, and relaxing or resizing it with learned potentials"}, "values": {"static_permittivity": 19.2, "electronic_permittivity": 6.23, "ionic_permittivity": 13.0, "refractive_index": 2.5, "principal_refractive_indices": [2.442, 2.452, 2.589], "birefringence": 0.148, "reflectance_below_the_gap": 0.183, "electronic_polarisability_Å3_per_formula_unit": 8.2, "static_permittivity_tensor": [[16.8, 0, -1.5], [0, 17.6, 0], [-1.5, 0, 23.3]], "electronic_permittivity_tensor": [[6.06, 0, 0.25], [0, 6.01, 0], [0.25, 0, 6.61]], "born_charges_e": [{"site": "Hf1", "mean": 5.39, "tensor": [[4.78, 0, -0.1], [0, 5.55, 0], [-0.75, 0, 5.86]]}, {"site": "Hf2", "mean": 4.69, "tensor": [[4.06, 0, 0.08], [0, 4.52, 0], [0.48, 0, 5.5]]}, {"site": "P", "mean": 4.2, "tensor": [[4.94, 0.41, 0.53], [-0.14, 3.48, 0.55], [0.64, 0.49, 4.19]]}, {"site": "N1", "mean": -3.31, "tensor": [[-3.88, -0.02, -0.73], [0.09, -2.86, 0.24], [-0.56, -0.07, -3.18]]}, {"site": "N2", "mean": -3.07, "tensor": [[-2.8, -1.12, -0.22], [-1.17, -3.14, 0.16], [-0.35, 0.32, -3.26]]}, {"site": "N3", "mean": -2.87, "tensor": [[-2.68, 0.3, 0.44], [0.06, -2.51, -0.38], [0.4, -0.4, -3.44]]}], "infrared_active_frequencies_cm-1": [103, 148, 158, 176, 219, 257, 331, 357, 359, 405, 422, 451, 471, 495, 556, 571, 612, 635, 659, 666, 689, 858, 947, 947, 990, 1088, 1108], "permittivity_that_each_adds": [0.15, 0.13, 2.89, 0.04, 2.14, 1.36, 0.4, 0.64, 0.5, 0.35, 0.02, 0.12, 0.03, 1.28, 0.56, 0.59, 0.09, 0.06, 0.01, 0.28, 0.0, 0.29, 0.19, 0.71, 0.0, 0.05, 0.12], "other_optical_frequencies_cm-1": [79, 91, 123, 137, 162, 193, 203, 239, 308, 333, 360, 394, 417, 419, 436, 470, 536, 560, 583, 599, 658, 661, 700, 715, 872, 924, 965, 1018, 1068, 1106], "highest_polar_longitudinal_frequency_cm-1": 1162}, "ground_state": {"method": "r²SCAN", "program": "dft", "energy_above_hull_meV_per_atom": 0, "magnetic_order": "none"}, "notes_on_the_results": {"notes": ["The k-mesh may be coarse for the vibrations. It wasn't refined further, since a small error in their forces would change the static permittivity by under 4%.", "Of the 13.0 that the ions add to the mean permittivity, 2.89 comes from the vibration at 158 cm⁻¹ (kinetic energy 42% N, 34% P and 24% Hf), 2.14 from that at 219 cm⁻¹ (43% N, 30% P and 27% Hf) and 1.36 from that at 257 cm⁻¹ (69% N, 17% Hf and 14% P). The lowest vibration that adds 0.1 or more is at 103 cm⁻¹ (97% Hf), and adds 0.15. The polar vibrations' mean frequency, weighted by what each adds and taken over inverse squares, is 238 cm⁻¹.", "The lowest optical vibration's kinetic energy is 96% Hf, and the highest one's 77% N and 23% P.", "The structure's symmetry forbids piezoelectricity.", "The remaining notes are on the crystal's structure and ground state.", "Started from a learned potential's guess instead, DFT relaxes the crystal into another form, with space group C2/c and 11.52 Å³ per atom, which is 8 meV per atom lower, and which the energy above the hull doesn't count."]}, "run_times": {"this_property": ["r²SCAN DFPT Γ-point phonons, permittivity and Born charges with their ground state (20 atoms, 48 k-points, further k-points of its own for the field's response): 88 s on 16 vCPUs (Intel Xeon)."]}}